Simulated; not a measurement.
{"formula": "Y2PdAl3", "space_group": "P6_3/mmc", "property": "Bader charges", "method": {"name": "r²SCAN, with Bader's analysis of the density", "program": "our DFT code", "known_error": "In our tests on over 100 crystals, our DFT code's and VASP's mean charges of an element differed by 0.01 e in the median, and by about 0.3 e at most, in perchlorates, where our DFT code's match a calculation with all the electrons."}, "notes": ["A Bader charge is not an oxidation state: in a salt it's usually smaller, and in an alloy it also counts how the atoms share the space.", "Our own script averages the atoms' charges, and gives any maximum of the density on a bond between two like atoms of a non-metal or metalloid to those atoms.", "Electrons between the atoms, as in an electride, count as an atom's unless the density has a maximum there."], "structure": {"cell": {"a": 5.554, "c": 8.775}, "sites": [["Y", "4f", "1/3", "2/3", 0.066], ["Pd", "2a", 0, 0, 0], ["Al", "6h", 0.8337, 0.6674, 0.25]], "relaxed_in": "r²SCAN", "starting_structure": "a calculated one from the Alexandria database"}, "values": {"mean_charges_e": {"Y": 1.46, "Pd": -2.33, "Al": -0.2}, "mean_basin_volumes_Å3": {"Y": 16.6, "Pd": 28.3, "Al": 18.6}}, "ground_state": {"method": "r²SCAN", "program": "our DFT code", "energy_above_hull_meV_per_atom": 28, "magnetic_order": "none"}, "run_times": {"this_property": ["Our DFT code, r²SCAN single point with Bader charges (12 atoms, 486 k-points): 16 s on 4 vCPUs (AMD EPYC)."]}}